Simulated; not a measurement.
{"formula": "Ca2AgBiS4", "space_group": "Fmm2", "property": "point defect", "of": {"defect": "interstitial H"}, "method": {"name": "r²SCAN supercell at one k-point, searched from several starting structures in PBEsol, corrected for its size, and set against HSE06's band edges", "program": "VASP 6.6.1, with our DFT code for the band edges and the permittivity, and pydefect 0.10.1 for the correction", "known_error": "Hydrogen's levels were 0.07 eV from measured ones on average in eight semiconductors; formation energies were 0.5 eV off for Schottky and Frenkel pairs, nearly all in halides, and a like calculation of neutral oxygen vacancies was 0.8 eV off."}, "notes": ["Charges from +1 to −1 were calculated, in a supercell of 48 atoms whose images lie 10.6 Å apart. There, at one mean-value k-point, away from Γ, VASP relaxed 13 defect structures with PBEsol, and then, with r²SCAN, the best at each charge that the defect held. A relaxation stops, often at its first step in the second functional, once it is predicted to gain under 4 meV more in the first or 8 meV in the second, and that gain is counted. One that runs out of steps may have up to 50 meV left. The size correction (after Kumagai and Oba) uses a static permittivity of 26 to 71 by axis.", "H₂ is taken as no richer than at 1000 K and 1 bar, and all else is at 0 K. Steam and hydrogen's other gaseous compounds are counted only as solids at 0 K, so in a crystal that hydrogen reduces easily the true formation energy is higher.", "Only its likeliest places were calculated, so a lower one may have been missed. Only the nearest neighbours are listed, so longer bonds may be left out.", "The remaining notes are on the crystal's structure and ground state.", "The ground state's two gaps alone don't show whether spin–orbit coupling has inverted the bands.", "r²SCAN puts Cu's and Ag's filled d levels too high, so such a compound's gap is typically 0.6 to 1.1 eV too narrow, and can close.", "With spin–orbit coupling a gap in r²SCAN is usually too narrow, unless the bands are inverted, so it needn't be nearer the real one than the gap without."], "values": {"host_band_gap_eV": 1.31, "stable_charges": [1, 0], "transition_levels": [{"charges": "+1/0", "above_valence_band_eV": 1.31, "below_conduction_band_eV": 0.0, "kind": "shallow donor"}], "formation_energy_with_fermi_level_at_valence_band_top_eV": {"+1": 0.44, "0": 1.75, "-1": 3.08}, "formation_energy_with_fermi_level_in_mid_gap_eV": 1.1, "growth_for_these_energies": {"favours_the_defect": "most", "chemical_potentials_from_elements_at_0_K_eV": {"H": -0.71}, "in_equilibrium_with": ["H₂ gas at 1000 K and 1 bar"]}}, "structure": {"cell": {"a": 8.003, "b": 11.466, "c": 8.03}, "sites": [["Ag", "4a", 0, 0, 0], ["Ca", "8b", 0.25, 0.25, 0.2178], ["Bi", "4a", 0, 0, 0.4846], ["S", "8c", 0, 0.2459, 0.4687], ["S", "8d", 0.2394, 0, 0.7117]], "relaxed_in": "r²SCAN", "starting_structure": "a calculated one from the Alexandria database"}, "ground_state": {"method": "r²SCAN", "program": "our DFT code", "energy_above_hull_meV_per_atom": 13, "magnetic_order": "none"}, "notes_on_the_results": {"notes": ["Aligned by the mean electrostatic potential, HSE06's valence-band top lies 0.35 eV below r²SCAN's, and its conduction-band bottom 0.05 eV above r²SCAN's, whose gap is 0.91 eV with the supercell's settings. These values leave out spin–orbit coupling, which narrows the ground state's gap by 0.68 eV. Unless it is said below, a deep level stays put while those edges move, so its depth changes by that edge's shift.", "The level (+1/0) is shallow: no deeper state of its electron was found by a search that began in PBEsol, and a hydrogen-like model with a calculated band mass of 0.25 free-electron masses binds it by under 0.01 eV. No negative state was found to be stable in the gap (though the crossing (+1/−1) lies only 0.01 eV inside the conduction band).", "At a charge of +1, it has 1 S at 1.36 Å, and one Ag atom has moved 0.9 Å away from it.", "At a charge of −1 it or the atoms near it can rearrange, but the best such structure that was found misses being stable by 0.02 eV where it comes nearest: it has 1 Ag at 1.76 Å and 2 Ca at 2.43 Å."]}, "run_times": {"this_property": ["Our DFT code, r²SCAN single point (8 atoms, 4×4×4 k-mesh): 14 s on 4 vCPUs (AMD EPYC).", "Our DFT code, HSE06 single point with band energies (8 atoms, 75 k-points, bands at 7 k-points): 79 s on 16 vCPUs (AMD EPYC).", "Our DFT code, HSE06 single point (8 atoms, 75 k-points): 37 s on 16 vCPUs (AMD EPYC).", "Our DFT code, r²SCAN single point with band energies (8 atoms, 5×5×5 k-mesh, bands at 4 k-points): 10 s on 4 vCPUs (AMD EPYC).", "Our DFT code, r²SCAN DFPT Γ-point phonons, permittivity and Born charges with their ground state (8 atoms, 128 k-points, 9×9×9 k-mesh for the density and further k-points of its own for the field's response): 2.1 min on 16 vCPUs (AMD EPYC).", "Our DFT code, r²SCAN DFPT Γ-point phonons with their ground state (8 atoms, 432 k-points): 50 s on 16 vCPUs (AMD EPYC).", "pydefect, finite-size charge corrections, 13 runs: 2 to 3 s each on 4 vCPUs (AMD EPYC), summing to 27 s.", "Its runs, timed or not, include those on the perfect crystal, and any on an element, but not those behind its hull of competing phases."]}}